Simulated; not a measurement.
{"formula": "La4NiGa", "space_group": "P2_1/m", "property": "orbital make-up of the electronic states", "method": {"name": "r²SCAN, with Löwdin's projections of the states", "program": "our DFT code", "known_error": "In our tests on 61 crystals, our DFT code and VASP agreed within 0.05 eV on a centre and 1 point on a share nine times in ten, but another choice of orbitals often changes a share by 10 to 60% of itself, and typically moves a centre by 0.1 eV, or by 0.3 for an early metal's d and 0.7 for a metal's p."}, "notes": ["Our DFT code projects the states on free atoms' orbitals, made orthogonal by Löwdin's method, and our own script averages over energy, so counts and shares are approximate.", "A shell's centre is the mean energy of the middle 80% of its filled states, over all its element's atoms, and its marks are the means around their 10% and 90% points. Its count includes its share of the bonds, so a formally empty shell has one too.", "Energies are from the Fermi level, and states are counted down to −12 eV, or −17 for La 5d, Ga 4s and Ga 4p. A shell may have gaps between its marks, so its centre is a mean and needn't be a level. Weight in a distant band can pull a mark far out, and the centre too.", "Densities of states are of both spins, and are converged to about 5%, except beside narrow peaks and in dips. Those at the Fermi level are averaged over about 0.1 eV, so beside a steep edge they take in its tail.", "The rest of the states lies in shells that aren't named, such as most elements' outer s, or in no orbital, as between the atoms. Most metals' empty p shells aren't projected on, so their neighbours' counts and shares take in part of that weight.", "The d shell of La is wide enough to take in part of the neighbours' states, so its weight in the filled states and at the Fermi level can be too high.", "The f shell of La is empty in the free atom, so its count is mixed in from other states, and its weight in the filled states and at the Fermi level depends much on the projection.", "The remaining notes are on the crystal's structure and ground state.", "r²SCAN can give a metal moments that are too large, or that the real one lacks, and can choose the wrong order."], "structure": {"cell": {"a": 6.252, "b": 7.109, "c": 8.136, "beta": 95.35}, "sites": [["La", "2e", 0.1005, 0.25, 0.0698], ["La", "2e", 0.857, 0.25, 0.6105], ["La", "4f", 0.4093, 0.4986, 0.7724], ["Ni", "2e", 0.6768, 0.25, 0.9503], ["Ga", "2e", 0.2938, 0.25, 0.4436]], "relaxed_in": "r²SCAN", "starting_structure": "a calculated one from the Alexandria database"}, "values": {"filled_shells": {"La 5d": {"electrons_per_atom": 2.2, "centre_eV": -1.35, "lower_mark_eV": -3.5, "upper_mark_eV": -0.2}, "La 4f": {"electrons_per_atom": 0.1, "centre_eV": -1.12, "lower_mark_eV": -2.6, "upper_mark_eV": -0.2}, "Ni 3d": {"electrons_per_atom": 8.8, "centre_eV": -2.2, "lower_mark_eV": -2.5, "upper_mark_eV": -1.6}, "Ga 4s": {"electrons_per_atom": 1.2, "centre_eV": -5.71, "lower_mark_eV": -6.0, "upper_mark_eV": -4.6}, "Ga 4p": {"electrons_per_atom": 2.2, "centre_eV": -1.11, "lower_mark_eV": -2.2, "upper_mark_eV": -0.3}}, "states_at_the_fermi_level_per_eV_per_atom": 0.73, "mean_states_per_eV_per_atom_in_ranges_from_the_fermi_level": {"−1.5 to 0 eV": 0.99, "−0.3 to 0 eV": 0.96, "0 to 0.3 eV": 0.88, "0 to 1.5 eV": 1.29}, "shares_at_the_fermi_level_percent": {"La 5d": 64, "Ga 4p": 12, "La 4f": 7, "Ni 3d": 5, "the rest": 13}, "states_at_the_fermi_level_per_eV_per_atom_of_its_element": {"La 5d": 0.69, "La 4f": 0.078, "Ni 3d": 0.2, "Ga 4s": 0.021, "Ga 4p": 0.5}}, "ground_state": {"method": "r²SCAN", "program": "our DFT code", "energy_above_hull_meV_per_atom": 50, "magnetic_order": "antiferromagnetic"}, "notes_on_the_results": {"notes": ["Within 1.5 eV of the Fermi level the density of states, per eV and atom and averaged over about 0.1 eV, is highest (1.63) at +1.30 eV. Within 1.5 eV of the Fermi level it is lowest (0.62) at −1.15 eV."]}, "run_times": {"this_property": ["Our DFT code, r²SCAN single point with density of states, 4 runs (12 atoms, 880-point k-mesh for the density of states, spin-polarised): from 7.9 min (150 k-points) to 20 min (504 k-points) on 16 vCPUs, summing to 56 min."]}}